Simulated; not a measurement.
{"formula": "Ca2Pd2ZnAl", "space_group": "Ibam", "property": "plasma frequency and Fermi velocity", "method": {"name": "r²SCAN", "program": "The DFT code and BoltzTraP2 26.3.1", "known_error": "In our tests on 28 metals, its plasma frequencies missed the measured ones by 13% in the median and were mostly too high, most of all in the magnets Fe and FeSn, at 1.7 and 2.6 times the measured."}, "notes": ["BoltzTraP2 interpolated the bands from 2573 irreducible k-points. The sums over the Fermi surface are at 300 K, without spin–orbit coupling. The plasma frequency is Drude's, unscreened. All electrons are taken to have one mean free path λ, which isn't calculated. Correlations that make electrons heavier are left out."], "structure": {"cell": {"a": 5.941, "b": 14.279, "c": 5.982}, "sites": [["Ca", "8j", 0.2424, 0.1714, 0], ["Pd", "8j", 0.2381, 0.3985, 0], ["Zn", "4a", 0, 0, 0.25], ["Al", "4b", 0.5, 0, 0.25]], "relaxed_in": "r²SCAN", "starting_structure": "a calculated one from the Alexandria database"}, "values": {"plasma_frequency_eV": 4.51, "rms_fermi_velocity_1e5_m_per_s": 5.75, "resistivity_times_mean_free_path_1e-16_ohm_m2": 15.9, "lowest_plasma_frequency_eV": 2.62, "highest_plasma_frequency_eV": 5.28, "resistivity_times_mean_free_path_along_best_axis_1e-16_ohm_m2": 11.9, "resistivity_times_mean_free_path_along_worst_axis_1e-16_ohm_m2": 40.0}, "ground_state": {"method": "r²SCAN", "program": "dft", "energy_above_hull_meV_per_atom": 55, "magnetic_order": "none"}, "notes_on_the_results": {"notes": ["The plasma frequency is 5.28 eV along a, 5.13 along c and 2.62 along b, with a root mean square of 4.51. On their own k-mesh, these sums have 0.50 states per eV and atom at the Fermi level.", "The resistivity times λ is 11.9 × 10⁻¹⁶ Ω m² along a, 12.5 along c and 40.0 along b, with a harmonic mean of 15.9."]}, "run_times": {"this_property": ["r²SCAN single point with band energies, 10 runs (12 atoms, 200 k-points): from 7 s (bands at 59 k-points) to 42 s (bands at 1,286 k-points) on 16 vCPUs (AMD EPYC), summing to 4.4 min.", "BoltzTraP2, band interpolation and Boltzmann transport, 5 runs (12 atoms, 6 bands): from 4 s (59 irreducible k-points) to 43 s (2,573 irreducible k-points) on 4 vCPUs (AMD EPYC), summing to 68 s.", "Together these used 75 vCPU-minutes."]}}